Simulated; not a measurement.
{"material": "amorphous SiO₂/largely crystalline HfO₂ with an oxide layer of 50% B and 50% Sr", "family": "dipole layers between amorphous silica and largely crystalline hafnia", "design": {"dopant": "B", "codopant": "Sr", "share": 50}, "added_cations_1e14_per_cm2": {"B": 3.63, "Sr": 3.63}, "method": "Learned potentials made this structure. NEP89 quenched the two films, and PET-MAD relaxed them, and then, with every mass set to 25 u, melted the middle of the stack at 5000 K, held it at 3200 K for 4.5 ps, cooled it to 1400 K in 9 ps and then to 100 K, and relaxed it. r²SCAN at 500 eV (PAW, Γ point, dipole correction) then relaxed it for up to 12 steps, towards 0.12 eV/Å. Atoms tagged 0 stayed where the potentials put them, and those tagged 2 moved as one body. The undoped stacks' and crystalline oxides' values were calculated beforehand in the DFT code, with the same PAW files. A threshold shift is the vacuum step of a blank, which is the same stack with a layer of HfO₂, less this stack's.", "check_against_measurements": "This method missed its check: for six elements, differences between mean shifts were 0.32 V off, where 0.25 was allowed and predicting no change gives 0.44. That supports a large change's direction, and not its size. The other quantities are unchecked. No measured shift was compared for B. Measured with Sr alone, in other stacks: the most negative of five caps of unknown dose (Kirsch et al., Applied Physics Letters, 2008), whose shifts were 0.25 to 0.6 V in size (Sivasubramani et al., VLSI Symposium 2007).", "limits": "There is no silicon channel, gate metal or fixed charge, and the layer was put at the interface by hand. The potentials have no explicit long-range electrostatics. PET-MAD's energies favour large dipoles more than r²SCAN's do, so it probably exaggerates differences between layers. The slab's free faces can set its gap. The melt's height is fixed by an assumed volume for each oxide, which the added thickness mostly repeats.", "note": "This is one small glass. Its step scatters from glass to glass by 0.6 to 1.2 V, depending on the layer, so only the mean of many is a prediction. A state's shares are as the DFT code divides it among the atoms, and another division would give other shares.", "zero_of_the_shifts": "The blank only adds HfO₂ to HfO₂, which should shift nothing, yet its vacuum step lies 0.26 ± 0.05 V from that of the stack with no layer, for an unknown cause. So the zero of these shifts is unsure by about that much, and those from the blank were mostly more negative than the measured ones.", "threshold_shift_of_all_cells_V": {"mean": -0.779, "standard_error": 0.09, "cells": 127, "mean_from_the_stack_with_no_layer": -0.516}, "r2SCAN": {"vacuum_step_hafnia_less_silica_eV": 0.047, "slab_gap_eV": 4.114, "highest_filled_state_shares": {"O": 0.95, "Si": 0.0, "Hf": 0.05, "B": 0.0, "Sr": 0.0}, "lowest_empty_state_shares": {"O": 0.72, "Si": 0.21, "Hf": 0.01, "B": 0.01, "Sr": 0.04}, "threshold_shift_V": -1.462, "largest_force_left_eV_per_angstrom": 1.009, "dopants": {"B": {"effective_coordination_number": 2.86, "oxygen_bond_angstrom": 1.372, "share_of_its_oxygens_on_Si": 0.36, "share_of_its_oxygens_on_Hf": 0.36}, "Sr": {"effective_coordination_number": 5.26, "oxygen_bond_angstrom": 2.517, "share_of_its_oxygens_on_Si": 0.4, "share_of_its_oxygens_on_Hf": 0.45}}, "Si_O_Si_bridges": 45, "oxygens_on_one_Si": 6, "O_O_bonds": 0}, "structure_from_the_learned_potentials": {"cell_angstrom": [10.5, 10.5, 29.0], "elements": "O O O O O Si Si O Si Si Si O Si Si O O O Si O Si Si O O Si Si Si O O O O O Si O O O O O O O O Si O O O Si O O O O O O O O Si O O O Si Si O Si Si Si O Si O Si O O O O O Hf O O O Hf O Hf O O O O O O O Hf O O O Hf Hf O O O O Hf O O O O O O Hf Hf O Hf O Hf O O Hf O O Hf Hf O O Hf O Hf O Hf O Hf O Hf O O Hf O Hf O O Hf O O O O O O O Hf Hf O O B B Sr O Sr B Sr O O Sr B O O O O O", "tags": "101011000000111100101101001100010011001110100001010111001011010010110110211222221212112212212221212111111112222111222112211211122212121221211211111111111111111111", "positions_angstrom": [[10.0, 7.484, 10.894], [6.463, 9.793, 5.353], [8.485, 5.923, 12.385], [7.145, 3.904, 5.734], [8.882, 1.349, 12.884], [9.366, 0.8, 9.13], [5.062, 9.721, 6.191], [4.737, 3.018, 6.277], [2.286, 0.317, 6.27], [1.471, 7.931, 7.539], [6.609, 5.971, 8.626], [3.157, 4.156, 8.007], [2.236, 5.685, 11.869], [9.785, 5.94, 11.393], [1.277, 8.14, 9.13], [3.254, 4.703, 12.66], [5.326, 6.929, 8.251], [5.747, 4.28, 6.468], [2.712, 7.147, 12.353], [3.699, 2.698, 7.466], [0.403, 8.742, 10.338], [4.915, 3.347, 11.071], [3.79, 0.089, 5.634], [4.737, 4.031, 12.524], [8.681, 3.822, 6.301], [6.807, 9.943, 8.62], [9.973, 10.001, 9.912], [4.246, 9.057, 11.88], [4.597, 8.189, 6.081], [6.177, 4.528, 8.019], [0.676, 4.201, 8.645], [4.1, 2.216, 10.23], [8.748, 3.639, 7.921], [8.982, 10.395, 5.414], [0.641, 5.519, 12.211], [6.796, 5.982, 10.244], [1.889, 9.407, 6.982], [8.011, 6.479, 7.905], [9.758, 2.213, 9.842], [7.738, 0.716, 9.081], [2.163, 4.15, 9.292], [4.516, 2.015, 8.685], [5.23, 2.511, 16.041], [9.978, 0.842, 7.63], [9.97, 1.032, 6.014], [5.452, 10.163, 7.73], [8.366, 7.775, 5.591], [2.547, 2.791, 10.155], [2.732, 6.909, 7.287], [1.456, 9.267, 11.465], [0.962, 0.732, 5.406], [2.685, 9.255, 13.922], [4.464, 0.826, 10.939], [2.689, 8.8, 12.403], [9.45, 2.54, 5.654], [2.49, 1.681, 7.144], [6.583, 7.672, 12.427], [7.912, 9.303, 5.932], [5.411, 10.059, 11.336], [6.224, 9.433, 10.065], [9.066, 6.73, 6.645], [6.909, 6.248, 11.864], [4.341, 6.862, 6.942], [4.889, 5.607, 6.037], [7.525, 0.727, 13.542], [9.337, 5.275, 5.964], [9.739, 3.698, 9.189], [6.446, 0.049, 12.53], [0.046, 7.358, 6.976], [2.389, 5.429, 10.27], [9.39, 4.839, 10.28], [7.828, 9.237, 7.565], [9.514, 9.366, 22.107], [3.939, 5.833, 20.056], [6.672, 5.859, 19.856], [0.127, 0.616, 21.828], [6.846, 7.616, 23.198], [5.694, 2.366, 23.637], [4.255, 2.364, 22.118], [2.886, 9.358, 23.58], [9.226, 9.342, 19.953], [0.442, 5.866, 23.643], [1.134, 7.655, 17.845], [5.695, 5.869, 23.637], [6.69, 9.266, 19.567], [1.068, 4.04, 17.958], [6.846, 4.117, 23.203], [2.885, 5.861, 23.591], [3.966, 9.423, 19.919], [0.128, 4.114, 21.831], [9.511, 2.366, 22.11], [2.518, 7.628, 19.458], [2.849, 0.614, 21.632], [5.375, 4.114, 21.822], [2.886, 2.356, 23.596], [1.432, 2.328, 19.824], [9.513, 5.866, 22.106], [3.983, 2.298, 19.867], [0.442, 2.363, 23.647], [9.218, 2.373, 20.03], [6.684, 2.399, 19.662], [3.864, 0.551, 17.839], [9.123, 7.758, 17.927], [5.222, 2.383, 18.146], [10.466, 5.898, 17.999], [0.777, 1.64, 13.416], [10.42, 9.386, 18.211], [5.376, 7.612, 21.812], [4.257, 5.862, 22.117], [2.852, 7.602, 21.632], [8.133, 2.37, 23.575], [7.893, 7.576, 19.497], [9.162, 0.657, 18.073], [6.425, 4.211, 17.884], [1.594, 7.611, 23.217], [1.593, 4.111, 23.223], [8.102, 4.116, 21.618], [1.173, 0.706, 17.807], [5.158, 5.79, 18.501], [8.102, 0.62, 21.618], [6.843, 0.617, 23.201], [9.237, 5.839, 19.782], [2.593, 0.619, 19.456], [8.133, 9.367, 23.568], [2.497, 4.117, 19.499], [10.053, 9.594, 15.976], [7.763, 0.603, 19.49], [2.85, 4.104, 21.639], [0.443, 9.364, 23.645], [4.259, 9.362, 22.109], [9.707, 1.317, 15.154], [1.595, 0.612, 23.219], [1.477, 5.887, 19.626], [0.13, 7.617, 21.823], [7.818, 4.1, 19.506], [5.695, 9.366, 23.631], [8.134, 5.87, 23.57], [1.427, 9.404, 19.645], [8.104, 7.614, 21.616], [6.789, 6.728, 15.512], [4.017, 7.536, 18.08], [5.373, 0.616, 21.816], [10.461, 2.338, 18.421], [5.171, 9.456, 18.188], [6.82, 1.931, 14.386], [9.808, 5.734, 16.143], [9.273, 0.011, 15.358], [5.567, 2.442, 14.766], [4.939, 7.762, 14.073], [5.698, 8.758, 16.228], [1.842, 0.547, 15.319], [6.395, 7.601, 16.472], [9.066, 7.541, 14.899], [4.791, 2.984, 13.751], [6.547, 7.279, 17.818], [7.9, 4.263, 15.896], [10.027, 1.497, 13.701], [6.362, 0.638, 17.956], [8.13, 10.096, 14.626], [9.043, 3.817, 17.93], [5.917, 5.152, 12.659], [3.914, 4.179, 18.057]]}, "structure_after_r2SCAN": {"cell_angstrom": [10.5, 10.5, 29.0], "elements": "O O O O O Si Si O Si Si Si O Si Si O O O Si O Si Si O O Si Si Si O O O O O Si O O O O O O O O Si O O O Si O O O O O O O O Si O O O Si Si O Si Si Si O Si O Si O O O O O Hf O O O Hf O Hf O O O O O O O Hf O O O Hf Hf O O O O Hf O O O O O O Hf Hf O Hf O Hf O O Hf O O Hf Hf O O Hf O Hf O Hf O Hf O Hf O O Hf O Hf O O Hf O O O O O O O Hf Hf O O B B Sr O Sr B Sr O O Sr B O O O O O", "tags": "101011000000111100101101001100010011001110100001010111001011010010110110211222221212112212212221212111111112222111222112211211122212121221211211111111111111111111", "positions_angstrom": [[10.009, 7.427, 10.894], [6.463, 9.793, 5.353], [8.459, 5.858, 12.336], [7.145, 3.904, 5.734], [8.355, 1.293, 13.286], [9.322, 0.792, 9.112], [5.062, 9.721, 6.191], [4.737, 3.018, 6.277], [2.286, 0.317, 6.27], [1.471, 7.931, 7.539], [6.609, 5.971, 8.626], [3.157, 4.156, 8.007], [2.162, 5.688, 11.813], [9.762, 5.875, 11.362], [1.246, 8.139, 9.12], [3.341, 4.924, 12.636], [5.326, 6.929, 8.251], [5.747, 4.28, 6.468], [2.351, 7.208, 12.274], [3.699, 2.698, 7.466], [0.318, 8.729, 10.297], [4.781, 3.235, 11.088], [3.79, 0.089, 5.634], [4.676, 3.981, 12.507], [8.681, 3.822, 6.301], [6.807, 9.943, 8.62], [9.82, 9.922, 9.84], [4.076, 8.853, 11.588], [4.597, 8.189, 6.081], [6.177, 4.528, 8.019], [0.676, 4.201, 8.645], [4.005, 2.128, 10.208], [8.748, 3.639, 7.921], [8.982, 10.395, 5.414], [0.601, 5.328, 12.12], [6.781, 5.946, 10.222], [1.889, 9.407, 6.982], [8.011, 6.479, 7.905], [9.756, 2.186, 9.836], [7.693, 0.753, 9.045], [2.155, 4.125, 9.277], [4.516, 2.015, 8.685], [3.989, 1.599, 15.645], [9.978, 0.842, 7.63], [9.97, 1.032, 6.014], [5.452, 10.163, 7.73], [8.366, 7.775, 5.591], [2.468, 2.729, 10.099], [2.732, 6.909, 7.287], [1.324, 9.408, 11.372], [0.962, 0.732, 5.406], [2.678, 9.346, 13.744], [4.308, 0.701, 10.855], [2.551, 8.851, 12.259], [9.45, 2.54, 5.654], [2.49, 1.681, 7.144], [6.478, 7.506, 12.448], [7.912, 9.303, 5.932], [5.248, 9.921, 11.237], [6.216, 9.39, 10.033], [9.066, 6.73, 6.645], [6.88, 6.124, 11.84], [4.341, 6.862, 6.942], [4.889, 5.607, 6.037], [7.039, 0.447, 13.735], [9.337, 5.275, 5.964], [9.74, 3.673, 9.181], [6.153, -0.134, 12.512], [0.046, 7.358, 6.976], [2.416, 5.401, 10.238], [9.328, 4.827, 10.22], [7.828, 9.237, 7.565], [8.598, 8.508, 21.728], [3.039, 4.994, 19.665], [5.775, 4.957, 19.519], [-0.789, -0.242, 21.449], [5.93, 6.757, 22.819], [4.778, 1.508, 23.258], [3.339, 1.506, 21.739], [1.97, 8.499, 23.201], [8.338, 8.504, 19.575], [-0.474, 5.008, 23.264], [0.332, 6.815, 17.504], [4.779, 5.011, 23.258], [5.826, 8.389, 19.136], [0.264, 3.171, 17.533], [5.931, 3.258, 22.824], [1.969, 5.002, 23.212], [3.088, 8.572, 19.559], [-0.788, 3.256, 21.452], [8.596, 1.508, 21.731], [1.691, 6.763, 19.085], [1.933, -0.244, 21.253], [4.459, 3.256, 21.442], [1.97, 1.498, 23.217], [0.518, 1.516, 19.458], [8.597, 5.008, 21.727], [3.092, 1.458, 19.517], [-0.473, 1.505, 23.268], [8.322, 1.505, 19.592], [5.8, 1.56, 19.318], [2.986, -0.254, 17.51], [8.301, 6.949, 17.524], [4.346, 1.553, 17.84], [9.647, 5.016, 17.647], [0.251, 1.582, 13.727], [9.641, 8.533, 17.896], [4.46, 6.754, 21.433], [3.342, 5.004, 21.738], [1.936, 6.744, 21.253], [7.218, 1.511, 23.196], [7.06, 6.708, 19.113], [8.281, -0.217, 17.636], [5.562, 3.311, 17.457], [0.679, 6.753, 22.838], [0.677, 3.253, 22.844], [7.186, 3.258, 21.239], [0.348, -0.131, 17.563], [4.311, 4.914, 18.137], [7.186, -0.238, 21.239], [5.927, -0.242, 22.822], [8.354, 5.018, 19.427], [1.691, -0.214, 19.144], [7.218, 8.508, 23.189], [1.619, 3.261, 19.131], [9.531, 8.924, 15.774], [6.909, -0.248, 19.094], [1.934, 3.245, 21.26], [-0.472, 8.505, 23.265], [3.343, 8.504, 21.73], [9.264, 0.81, 15.443], [0.679, -0.246, 22.84], [0.596, 5.025, 19.246], [-0.786, 6.758, 21.444], [6.941, 3.251, 19.127], [4.779, 8.508, 23.252], [7.218, 5.012, 23.191], [0.579, 8.529, 19.351], [7.189, 6.756, 21.237], [6.178, 6.055, 15.11], [3.249, 6.706, 17.715], [4.457, -0.242, 21.437], [9.594, 1.508, 17.982], [4.288, 8.661, 17.861], [6.114, 1.455, 14.61], [9.154, 5.0, 15.748], [8.762, -0.513, 15.467], [4.807, 1.961, 14.683], [4.558, 7.387, 13.788], [5.081, 7.95, 16.051], [1.67, 0.407, 15.345], [5.736, 6.752, 16.18], [8.455, 7.005, 14.782], [4.542, 2.997, 13.754], [5.834, 6.198, 17.432], [7.183, 3.744, 15.504], [9.544, 1.29, 14.068], [5.489, -0.166, 17.592], [7.604, 9.739, 14.688], [8.239, 3.124, 17.57], [5.994, 4.912, 12.559], [3.054, 3.316, 17.704]]}, "run_times": ["melt and quench of 2 cells with the learned potential PET-MAD, 64 runs (162 atoms): 2,868 to 6,389 s each on 4 vCPUs (AMD EPYC).", "r²SCAN relaxation, 128 runs (162 atoms): 114 to 1,656 s each on 16 vCPUs (AMD EPYC, Intel Xeon).", "HSE06 single point, 4 runs (162 atoms): 556 to 766 s each on 16 vCPUs (AMD EPYC, Intel Xeon)."]}